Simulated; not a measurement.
{"formula": "ZrWAl", "space_group": "R-3m", "property": "plasma frequency and Fermi velocity", "method": {"name": "r²SCAN", "program": "The DFT code and BoltzTraP2 26.3.1", "known_error": "In our tests on 28 metals, its plasma frequencies missed the measured ones by 13% in the median and were mostly too high, most of all in the magnets Fe and FeSn, at 1.7 and 2.6 times the measured."}, "notes": ["BoltzTraP2 interpolated the bands from 198 irreducible k-points. The sums over the Fermi surface are at 300 K, without spin–orbit coupling. The plasma frequency is Drude's, unscreened. All electrons are taken to have one mean free path λ, which isn't calculated. Correlations that make electrons heavier are left out.", "These are the figures of the magnetic order that is given, and can change much with that order."], "caution": "The crystal's structure or ground state is in some doubt; see the notes after the results.", "structure": {"cell": {"a": 5.366, "c": 39.468}, "sites": [["Zr", "6c", 0, 0, 0.2348], ["Zr", "6c", 0, 0, 0.3225], ["Zr", "6c", 0, 0, 0.4582], ["W", "3a", 0, 0, 0], ["W", "6c", 0, 0, 0.1118], ["W", "9d", 0.5, 0, 0.5], ["Al", "18h", 0.1663, 0.8337, 0.6112]], "relaxed_in": "r²SCAN", "starting_structure": "a calculated one from the Alexandria database"}, "values": {"plasma_frequency_eV": 2.13, "rms_fermi_velocity_1e5_m_per_s": 2.62, "resistivity_times_mean_free_path_1e-16_ohm_m2": 31.2, "lowest_plasma_frequency_eV": 2.02, "highest_plasma_frequency_eV": 2.18, "resistivity_times_mean_free_path_along_best_axis_1e-16_ohm_m2": 29.5, "resistivity_times_mean_free_path_along_worst_axis_1e-16_ohm_m2": 35.2, "spin_polarisation_of_current_percent": 15}, "ground_state": {"method": "r²SCAN", "program": "dft", "energy_above_hull_meV_per_atom": 62, "magnetic_order": "ferromagnetic", "kind_of_order_is_decided_in_this_method": false}, "notes_on_the_results": {"notes": ["The plasma frequency is 2.18 eV in the ab plane and 2.02 along c, with a root mean square of 2.13.", "The resistivity times λ is 29.5 × 10⁻¹⁶ Ω m² in the ab plane and 35.2 along c, with a harmonic mean of 31.2.", "The mean plasma frequency is 1.61 eV for the majority spin and 1.39 eV for the minority spin, which add in squares. In these sums the two spins have 0.18 and 0.28 states per eV and atom, with root-mean-square velocities of 3.15 and 2.20 × 10⁵ m/s. With one relaxation time, the current's spin polarisation is 15%, in favour of the majority spin.", "The remaining notes are on the crystal's structure and ground state.", "The magnetic order is undecided, since the lowest states are too close to rank with confidence. DFT often gives a metal weak moments that the real one lacks, so this one's may not be real."]}, "run_times": {"this_property": ["r²SCAN single point with band energies, 5 runs (18 atoms, 338 k-points, spin-polarised): from 30 s (bands at 42 k-points) to 87 s (bands at 320 k-points) on 16 vCPUs (AMD EPYC), summing to 4.9 min.", "BoltzTraP2, band interpolation and Boltzmann transport, 3 runs (18 atoms): from 3 s (17 bands, 42 irreducible k-points) to 4 s (17 bands, 198 irreducible k-points) on 4 vCPUs (Intel Xeon), summing to 10 s.", "Together these used 79 vCPU-minutes."]}}